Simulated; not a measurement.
{"formula": "Nb12RuAl3", "space_group": "Pmmm", "property": "electric field gradients and quadrupole couplings", "method": {"name": "r²SCAN", "program": "dft", "known_error": "In our tests on 74 crystals, 83 quadrupole couplings of various elements lay typically 10% from the measured ones, and within 25% four times in five, though small ones can be far off."}, "notes": ["The gradients are for atoms at rest. Vzz is the tensor's principal value of largest size. A coupling is the size of eQVzz/h, for the isotope's tabulated quadrupole moment Q (Stone, IAEA, INDC(NDS)-0833, 2021). A site's number counts its element's sites in the structure's order."], "caution": "Some of these results are doubtful; see the notes after them.", "values": {"sites": {"Nb1": {"Vzz_1e21_V_per_m2": 9.88, "asymmetry": 0.77, "isotope": "93Nb", "quadrupole_coupling_size_MHz": 76.4, "highest_NQR_line_MHz": 12.1}, "Nb2": {"Vzz_1e21_V_per_m2": 16.2, "asymmetry": 0.12, "isotope": "93Nb", "quadrupole_coupling_size_MHz": 126, "highest_NQR_line_MHz": 20.9}, "Nb3": {"Vzz_1e21_V_per_m2": 14.8, "asymmetry": 0.35, "isotope": "93Nb", "quadrupole_coupling_size_MHz": 115, "highest_NQR_line_MHz": 18.9}, "Nb4": {"Vzz_1e21_V_per_m2": 9.64, "asymmetry": 0.14, "isotope": "93Nb", "quadrupole_coupling_size_MHz": 74.6, "highest_NQR_line_MHz": 12.4}, "Nb5": {"Vzz_1e21_V_per_m2": 12.8, "asymmetry": 0.16, "isotope": "93Nb", "quadrupole_coupling_size_MHz": 99.1, "highest_NQR_line_MHz": 16.5}, "Ru": {"Vzz_1e21_V_per_m2": 0.67, "asymmetry": 0.95, "isotope": "101Ru", "quadrupole_coupling_size_MHz": 7.49, "highest_NQR_line_MHz": 2.0}, "Al1": {"Vzz_1e21_V_per_m2": 0.05, "asymmetry": 0.02, "Vzz_axis": "along a", "isotope": "27Al", "quadrupole_coupling_size_MHz": 0.191, "highest_NQR_line_MHz": 0.057}, "Al2": {"Vzz_1e21_V_per_m2": -0.06, "asymmetry": 0.89, "Vzz_axis": "along b", "isotope": "27Al", "quadrupole_coupling_size_MHz": 0.217, "highest_NQR_line_MHz": 0.059}}}, "structure": {"cell": {"a": 5.174, "b": 5.162, "c": 10.354}, "sites": [["Nb", "2m", 0, 0.2544, 0], ["Nb", "2n", 0, 0.2477, 0.5], ["Nb", "2s", 0.5, 0, 0.1194], ["Nb", "2s", 0.5, 0, 0.3711], ["Nb", "4x", 0.254, 0.5, 0.2468], ["Ru", "1f", 0.5, 0.5, 0], ["Al", "1h", 0.5, 0.5, 0.5], ["Al", "2q", 0, 0, 0.252]], "relaxed_in": "r²SCAN", "starting_structure": "a calculated one from the Alexandria database"}, "ground_state": {"method": "r²SCAN", "program": "dft", "energy_above_hull_meV_per_atom": 13, "magnetic_order": "none"}, "notes_on_the_results": {"notes": ["At Al1, a coarser mesh of k-points changes the gradient by 13%.", "By Löwdin's projections, Al1's p orbital along the axis of Vzz holds 0.81 electrons, and the two across it 0.82 each on average; Al2's p orbital along the axis of Vzz holds 0.83 electrons, and the two across it 0.82 each on average. These counts move charge from anions to cations, so they compare only between sites with like neighbours, and to about 0.03 electron. In our tests an imbalance of under 0.2 electron followed the gradient poorly.", "At Nb1, Nb2, Nb3, Nb4, Nb5 and Ru, a coarser mesh of k-points may change the gradient by up to a quarter, or by 0.04 × 10²¹ V/m² where it is small.", "Where the asymmetry is near 1, Vzz's sign and axis say little."]}, "run_times": {"this_property": ["r²SCAN single point with electric field gradients, 2 runs (16 atoms): 16 s (320 k-points) and 25 s (648 k-points) on 16 vCPUs (Intel Xeon).", "r²SCAN single point (16 atoms, 320 k-points): 25 s on 16 vCPUs (Intel Xeon).", "Together these used 18 vCPU-minutes."]}}